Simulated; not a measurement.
{"formula": "La8Ni2Rh", "space_group": "C2/m", "property": "relaxed structure and formation energy", "method": {"name": "r²SCAN", "program": "dft", "known_error": "On alloys and other crystals with few anions or none in our tests, it missed measured formation enthalpies by 0.05 eV per atom and volumes by 1.5% on average. Its competing phases and elements may have used any of our builds. Put on one zero, their energies agreed within 0.13 meV per atom in nine of ten, but about one magnetic run in fifty ended in another state."}, "notes": ["The hull is built from a list of measured and predicted phases of these elements, in the same method. Most of those were relaxed by a learned potential and then loosely by DFT, which in a few left the potential's cell as it was.", "In our tests the cohesive energies of 22 transition metals missed by 0.4 eV per atom on average, and a compound carries its elements' errors in proportion.", "The states at the Fermi level are averaged over about 0.1 eV.", "A label such as La1 counts that element's sites, in the structure's order.", "The formation energy is relative to double hcp La, ferromagnetic fcc Ni and fcc Rh.", "Our list of phases has no other structure of this formula, so none was compared."], "caution": "Some of these results are doubtful; see the notes after them.", "structure": {"cell": {"a": 19.227, "b": 3.927, "c": 9.217, "beta": 94.51}, "sites": [["La", "4i", 0.099, 0, 0.5459], ["La", "4i", 0.1556, 0, 0.9617], ["La", "4i", 0.2745, 0, 0.6699], ["La", "4i", 0.4867, 0, 0.7885], ["Rh", "2a", 0, 0, 0], ["Ni", "4i", 0.3306, 0, 0.2678]], "relaxed_in": "r²SCAN", "before_relaxation": {"source": "a guess, made by putting other elements into a known structure and scaling its cell", "space_group": "C2/m", "cell": {"a": 19.275, "b": 3.922, "c": 9.103, "beta": 94.05}, "sites": [["La", "4i", 0.099, 0, 0.5421], ["La", "4i", 0.1547, 0, 0.9685], ["La", "4i", 0.2757, 0, 0.6671], ["La", "4i", 0.4892, 0, 0.7999], ["Rh", "2a", 0, 0, 0], ["Ni", "4i", 0.331, 0, 0.2678]]}}, "values": {"formation_energy_eV_per_atom": -0.256, "energy_above_hull_meV_per_atom": 39, "cohesive_energy_eV_per_atom": 4.46, "band_gap_eV": 0.0, "states_at_fermi_level_per_eV_per_atom": 0.9, "unenhanced_sommerfeld_coefficient_mJ_per_K2_per_mol_of_atoms": 2.12, "density_g_per_cm3": 6.37, "volume_Å3_per_atom": 31.53, "magnetic_order": "ferromagnetic", "kind_of_order_is_decided_in_this_method": false, "net_moment_μB_per_formula_unit": 1.18, "dimensions_of_bonding": 3, "is_polar": false, "nearest_neighbours_Å": {"La–Rh": 2.76, "La–Ni": 2.88}, "neighbours": {"La1": "2 Ni at 2.88 Å (86° apart) and 11 La at 3.48 to 3.93 Å", "La2": "2 Ni at 2.91 Å, 1 Rh at 3.04 Å and 12 La at 3.66 to 4.20 Å", "La3": "2 Ni at 2.91 Å (85° apart) and 8 La at 3.48 to 3.93 Å", "La4": "2 Rh at 2.76 Å (91° apart), 1 Ni at 3.59 Å and 9 La at 3.78 to 4.02 Å", "Rh": "6 La (4 at 2.76 and 2 at 3.04 Å) [octahedron]", "Ni": "7 La (2 at 2.88, 4 at 2.91 and 1 at 3.59 Å)"}, "shortest_distances_of_other_pairs_Å": {"Rh–Rh": 3.93, "Ni–Ni": 3.93}, "lowest_mixture_of_other_formulas": [{"formula": "La3Ni", "space_group": "Pnma", "share_of_atoms": 0.545, "formation_energy_eV_per_atom": -0.167, "structure_is_from": "the Materials Project"}, {"formula": "La7Rh3", "space_group": "P6_3mc", "share_of_atoms": 0.303, "formation_energy_eV_per_atom": -0.572, "structure_is_from": "the Materials Project"}, {"formula": "La7Ni3", "space_group": "P6_3mc", "share_of_atoms": 0.151, "formation_energy_eV_per_atom": -0.2, "structure_is_from": "the Materials Project"}], "energy_above_that_mixture_meV_per_atom": 39}, "notes_on_the_results": {"notes": ["DFT reaches this structure both by itself and after a learned potential has taken the relaxation's first steps. No distortion of lower symmetry was looked for, except any that an order of spins or orbitals brings, so the crystal may be unstable against one.", "The magnetic order is undecided, since the lowest states are too close to rank with confidence. DFT often gives a metal weak moments that the real one lacks, so this one's may not be real."]}, "run_times": {"relaxation_and_ground_state": ["The learned potential PET-OMat, first guess at the structure, which DFT may not use (11 atoms): 14 s on 4 vCPUs (Intel Xeon).", "r²SCAN single point, 3 runs (11 atoms): from 23 s (108 k-points, light settings) to 77 s (36 k-points, spin-polarised) on 4 vCPUs (AMD EPYC), summing to 2.7 min.", "r²SCAN single point, 12 runs (11 atoms): from 17 s (270 k-points) to 81 s (270 k-points, spin-polarised) on 16 vCPUs (AMD EPYC), summing to 7.4 min.", "r²SCAN relaxation, 3 runs (11 atoms): from 26 s (120 k-points, 6 steps) to 78 s (120 k-points, spin-polarised, 6 steps) on 16 vCPUs (AMD EPYC), summing to 2.5 min.", "r²SCAN single point with band energies (11 atoms, 270 k-points, bands at 204 k-points, spin-polarised): 1.9 min on 16 vCPUs (AMD EPYC).", "Together these used 3.3 vCPU-hours."]}}